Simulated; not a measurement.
{"formula": "CuGaSeS", "space_group": "I2_12_12_1", "property": "point defect", "of": {"defect": "F on Se's site"}, "method": {"name": "HSE06 supercell at one k-point, with the atoms held where r²SCAN left them after a search in PBEsol, and corrected for its size", "program": "VASP 6.6.1, with our DFT code for the band gap and the permittivities, and pydefect 0.10.1 for the correction", "known_error": "Twenty donors' levels were 0.13 eV from measured ones on average, but the eight deeper than 0.1 eV were 0.3 off and the worst 1.2."}, "notes": ["Charges from +1 to −1 were calculated, in a supercell of 48 atoms whose images lie 10.2 Å apart. There, at one mean-value k-point, away from Γ, VASP relaxed eleven defect structures with PBEsol, and then, with r²SCAN, the best at each charge that the defect held. A relaxation stops, often at its first step in the second functional, once it is predicted to gain under 4 meV more in the first or 8 meV in the second, and that gain is counted. One that runs out of steps may have up to 50 meV left. The size correction (after Kumagai and Oba) uses a static permittivity of 10.4 to 11.2 by axis.", "Only the nearest neighbours are listed, so longer bonds may be left out.", "The remaining notes are on the crystal's structure and ground state.", "r²SCAN puts Cu's and Ag's filled d levels too high, so such a compound's gap is typically 0.6 to 1.1 eV too narrow, and can close."], "caution": "Some of these results are doubtful; see the notes after them.", "values": {"host_band_gap_eV": 1.74, "stable_charges": [1, -1], "transition_levels": [{"charges": "+1/-1", "above_valence_band_eV": 1.1, "below_conduction_band_eV": 0.64}]}, "structure": {"cell": {"a": 5.437, "b": 5.477, "c": 10.821}, "sites": [["Cu", "4c", 0, 0.25, 0.1101], ["Ga", "4c", 0, 0.25, 0.6216], ["Se", "4a", 0.7593, 0, 0.25], ["S", "4b", 0.25, 0.9949, 0]], "relaxed_in": "r²SCAN", "starting_structure": "a calculated one from the Materials Project"}, "ground_state": {"method": "r²SCAN", "program": "our DFT code", "energy_above_hull_meV_per_atom": 8, "magnetic_order": "none"}, "notes_on_the_results": {"notes": ["VASP then ran HSE06 on three of the defect's structures and on the perfect cell, with the atoms held. Those are the states that were stable in r²SCAN or might become so, and the hybrid hasn't tested any other charge. The valence-band top is the perfect cell's highest level, moved by r²SCAN's step from its k-point to the true top, and the gap of 1.7 eV is HSE06's by our DFT code.", "As the Fermi level rises through the gap, the defect's charge goes from +1 to −1. (+1/−1) lies 1.10 eV above the valence-band top and 0.64 eV below the conduction-band bottom. It takes more than one electron at once (negative U), and there the charge 0 lies 0.26 eV higher.", "Counting from the valence-band top, the study from r²SCAN's energies, in the same gap, has (+1/−1) at 1.07 eV.", "At a charge of +1, it has 2 Ga at 2.00 Å, where Se had 2 Ga at 2.41 Å and 2 Cu at 2.42 Å (of which 2 Cu are now 3.40 to 3.46 Å away), and lies 0.8 Å off the site. At a charge of −1, it has 1 Ga at 1.85 Å and 1 Cu at 2.38 Å, where Se had 2 Ga at 2.41 Å and 2 Cu at 2.42 Å (of which 1 Cu is now 3.12 Å away and 1 Ga is now 2.61 Å away), and lies 1.1 Å off the site, and one Ga atom has moved 0.9 Å towards the defect's site.", "Not every starting structure settled in the search for a distortion that traps an electron at a charge of +1, so a lower state at a charge of 0 may have been missed."]}, "run_times": {"this_property": ["Our DFT code, r²SCAN single point (8 atoms, 72 k-points): 7 s on 4 vCPUs (Intel Xeon 6975P-C).", "Our DFT code, HSE06 single point with band energies (8 atoms, 5×5×5 k-mesh, bands at 1 k-point): 80 s on 16 vCPUs (AMD EPYC).", "Our DFT code, r²SCAN single point with band energies (8 atoms, 128 k-points, bands at 4 k-points): 19 s on 4 vCPUs (AMD EPYC).", "Our DFT code, r²SCAN DFPT Γ-point phonons, permittivity and Born charges with their ground state (8 atoms, 128 k-points, 10×10×10 k-mesh for the density and further k-points of its own for the field's response): 81 s on 16 vCPUs (AMD EPYC).", "pydefect, finite-size charge corrections, 15 runs: 2 to 4 s each on 4 vCPUs, summing to 38 s.", "Its runs, timed or not, include those on the perfect crystal, and the semilocal search for the defect's structures."]}}